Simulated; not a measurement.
{"material": "Hf₃Rh₅ on InGaP₂(110)", "family": "metallic compounds on III–V and II–VI semiconductors", "design": {"semiconductor": "InGaP2", "face": "(110)", "contact": "Hf3Rh5"}, "name": "Hf₃Rh₅ on InGaP₂(110)", "semiconductor": "InGaP2", "semiconductor_face": "(110)", "contact": "Hf3Rh5", "contact_structure": "relaxed from COD 1523697", "contact_space_group": "Pbam", "spin": "none, so any magnetic order is left out", "terminating_element": null, "segregated_element": null, "method": "Periodic cells of alternating semiconductor and contact, each with two interfaces and its own orientation of the contact, which takes the strain. The learned potential PET-MAD chose each cell's endings and arrangement. Our DFT code then relaxed all but the semiconductor's middle in r²SCAN (PAW, 480 eV). A barrier joins r²SCAN's Fermi level to the bulk's HSE06 band edges through the electrostatic potential in that middle, with spin–orbit coupling in the valence edge. It and the interface energy are means of the cell's two interfaces. The interface energy is against the bulk semiconductor and the strained contact, whose strain energy is the learned potential's, at the chemical potentials given, which are in the middle of any range that is left free, and against the pure element for any added atoms. That with no reservoir has each cell at the potentials that favour it least, of those that the two crystals allow with the difference between the two mixed elements held as given. A relaxation has settled once its forces are under 0.12 eV/Å and the next step promises under 0.03 eV, or once they are under 0.35 eV/Å and two steps have gained under 0.03 eV.", "check_against_measurements": {"summary": "This method failed its comparison with measurements on such contacts. Against 47 published barriers of cleanly laid contacts on III–V crystals, nearly all pure metals and two on an antimony-covered face, it was 0.30 eV off (root mean square), and 0.19 eV too low on average. The difference between two contacts on one crystal was 0.22 eV off, which is worse than the 0.17 eV of predicting none, though the difference between two semiconductors under one metal did beat that. These compounds, the ordered alloys and interface energies are unchecked. So these values are this method's, and aren't known to be a real contact's.", "properties": {}}, "notes": ["with one cell, the barrier is that of the arrangement found, and another search could give a different one", "every interface is clean and at 0 K; the search lets the outer 3 to 4 Å of each crystal mix, which for a reactive metal can take up most or all of the contact, as that may be only 11 Å thick", "the search is short and can miss the lowest arrangement, and the barriers have no image lowering or band bending", "the k-mesh is shifted to leave out the zone's centre, so states at a band's very edge aren't sampled; a negative barrier means that the Fermi level lies in the band, and its size is rough", "VASP supplied the band edges' small steps from the k-mesh to the true extrema, and the spin–orbit shift", "the two mixed elements' chemical potentials differ as the energies of formation of InP and GaP do, or as nearly as the contact allows", "InGaP₂ is an ordered crystal, which stands for the alloy with equal parts"], "caution": "Some of these results are doubtful; see the notes after them.", "electron_barrier_eV": 1.05, "hole_barrier_eV": 0.69, "hse06_band_gap_eV": 1.73, "interface_energy_J_per_m2": 0.32, "interface_energy_with_no_reservoir_J_per_m2": 0.74, "values_are": "means over the cells", "cells_without_a_result": 0, "barrier_standard_error_eV": 0.14, "barrier_standard_error_is": "from the 0.14 eV by which such a contact's cells usually scatter", "chemical_potentials_against_the_elements_eV": {"In": -0.35, "Ga": -0.64, "P": -0.35, "Hf": -1.26, "Rh": -0.76}, "cells": [{"contact_face": "(010)", "contact_strains_percent": [2.4, -6.2], "area_angstrom2": 45.7, "formula": "Ga12Hf22In12P28Rh38", "electron_barrier_eV": 1.05, "hole_barrier_eV": 0.69, "interface_energy_J_per_m2": 0.32, "rough_electron_barriers_at_the_semiconductors_upper_and_lower_faces_from_the_field_in_its_middle_eV": [0.99, 1.11], "k_mesh": [4, 4, 1], "largest_force_eV_per_angstrom": 0.107, "relaxation_settled": true, "thickest_mixed_layer_angstrom": 0.0, "contact_atoms": 60, "contact_atoms_over_3.6_angstrom_from_the_semiconductors": 44, "structure_from_the_learned_potential": {"lattice_angstrom": [[4.002, 5.714, 0.0], [-4.002, 5.714, 0.0], [-1.993, 1.381, 46.616]], "species": ["Rh", "Rh", "Hf", "Hf", "Rh", "Rh", "Rh", "Rh", "Hf", "Hf", "Rh", "Rh", "P", "P", "In", "P", "P", "In", "P", "P", "Ga", "Ga", "In", "In", "P", "P", "Ga", "P", "Ga", "P", "P", "In", "P", "In", "Ga", "P", "Ga", "P", "P", "In", "P", "In", "Ga", "P", "Ga", "P", "P", "In", "P", "In", "Ga", "P", "Ga", "P", "P", "P", "In", "In", "Ga", "Ga", "P", "P", "P", "P", "Rh", "Rh", "Hf", "Hf", "Rh", "Rh", "Rh", "Rh", "Hf", "Hf", "Rh", "Rh", "Hf", "Hf", "Rh", "Rh", "Rh", "Rh", "Hf", "Hf", "Rh", "Rh", "Rh", "Rh", "Hf", "Hf", "Rh", "Rh", "Hf", "Hf", "Rh", "Rh", "Rh", "Rh", "Hf", "Hf", "Rh", "Rh", "Rh", "Rh", "Hf", "Hf", "Rh", "Rh", "Hf", "Hf", "Rh", "Rh"], "cartesian_positions_angstrom": [[0.003, 10.509, -17.551], [-0.016, 4.795, -17.549], [0.009, 2.088, -17.267], [-0.02, 7.802, -17.265], [-2.008, 6.239, -16.156], [1.994, 3.505, -16.039], [1.993, 6.239, -15.932], [-2.007, 3.447, -15.949], [-0.0, 10.532, -14.731], [-0.016, 4.821, -14.728], [0.157, 1.997, -14.644], [-0.172, 7.713, -14.639], [1.993, 7.699, -14.113], [-2.01, 6.565, -13.822], [-1.992, 8.543, -12.064], [0.075, 4.466, -12.038], [-0.057, 10.18, -12.036], [2.01, 8.746, -11.778], [-1.994, 7.003, -10.032], [2.008, 7.031, -9.958], [0.02, 5.725, -10.013], [-0.008, 11.438, -10.013], [-1.997, 8.561, -8.024], [2.005, 8.601, -7.972], [0.014, 4.417, -8.005], [-0.006, 10.131, -8.006], [4.002, 5.714, -6.003], [-2.001, 7.021, -6.003], [0.0, 5.714, -6.003], [2.001, 7.021, -6.003], [0.0, 10.119, -4.002], [2.001, 2.857, -4.002], [0.0, 4.406, -4.002], [-2.001, 2.857, -4.002], [4.002, 5.714, -2.001], [-2.001, 7.021, -2.001], [0.0, 5.714, -2.001], [2.001, 7.021, -2.001], [0.0, 10.119, 0.0], [2.001, 2.857, 0.0], [0.0, 4.406, 0.0], [-2.001, 2.857, 0.0], [4.002, 5.714, 2.001], [-2.001, 7.021, 2.001], [0.0, 5.714, 2.001], [2.001, 7.021, 2.001], [0.0, 10.119, 4.002], [2.001, 2.857, 4.002], [0.0, 4.406, 4.002], [-2.001, 2.857, 4.002], [4.002, 5.714, 6.003], [-2.001, 7.021, 6.003], [0.0, 5.714, 6.003], [2.001, 7.021, 6.003], [-0.006, 10.088, 7.953], [-0.006, 4.374, 7.953], [1.995, 8.54, 8.062], [-2.007, 8.54, 8.062], [-0.016, 11.484, 9.844], [-0.015, 5.771, 9.844], [-2.014, 7.026, 10.168], [1.988, 7.025, 10.168], [0.011, 9.822, 11.577], [0.011, 4.108, 11.578], [-1.991, 5.297, 12.249], [2.011, 5.297, 12.249], [-1.996, 8.169, 12.561], [2.006, 8.169, 12.561], [0.006, 9.649, 13.84], [0.006, 3.935, 13.84], [0.007, 6.806, 13.834], [0.007, 1.092, 13.834], [2.008, 5.358, 14.968], [-1.994, 5.358, 14.968], [2.007, 8.362, 15.329], [-1.995, 8.362, 15.329], [0.006, 1.565, 16.595], [0.006, 7.279, 16.595], [0.005, 10.133, 16.615], [0.005, 4.42, 16.615], [-1.997, 6.177, 17.833], [2.005, 6.178, 17.832], [2.006, 3.504, 18.232], [-1.996, 3.504, 18.232], [0.005, 2.042, 19.322], [0.005, 7.756, 19.322], [0.004, 10.612, 19.463], [0.004, 4.898, 19.463], [-1.997, 6.365, 20.55], [2.005, 6.365, 20.55], [2.006, 3.32, 20.955], [-1.997, 3.32, 20.955], [0.004, 10.139, 22.182], [0.004, 4.422, 22.181], [0.003, 1.567, 22.183], [0.003, 7.278, 22.184], [-1.996, 5.525, 23.416], [2.002, 5.525, 23.416], [-1.993, 8.194, 23.808], [2.003, 8.193, 23.808], [0.003, 3.944, 24.911], [0.003, 9.662, 24.912], [0.004, 1.079, 25.038], [0.003, 6.8, 25.058], [-1.992, 5.328, 26.131], [2.0, 5.329, 26.131], [-1.983, 8.375, 26.532], [1.989, 8.373, 26.533], [0.004, 1.539, 27.713], [0.002, 7.243, 27.786], [0.003, 10.12, 27.787], [0.003, 4.415, 27.774]]}, "structure_relaxed_in_r2scan": {"lattice_angstrom": [[4.002, 5.714, 0.0], [-4.002, 5.714, 0.0], [-1.99, 1.355, 46.646]], "species": ["Rh", "Rh", "Hf", "Hf", "Rh", "Rh", "Rh", "Rh", "Hf", "Hf", "Rh", "Rh", "P", "P", "In", "P", "P", "In", "P", "P", "Ga", "Ga", "In", "In", "P", "P", "Ga", "P", "Ga", "P", "P", "In", "P", "In", "Ga", "P", "Ga", "P", "P", "In", "P", "In", "Ga", "P", "Ga", "P", "P", "In", "P", "In", "Ga", "P", "Ga", "P", "P", "P", "In", "In", "Ga", "Ga", "P", "P", "P", "P", "Rh", "Rh", "Hf", "Hf", "Rh", "Rh", "Rh", "Rh", "Hf", "Hf", "Rh", "Rh", "Hf", "Hf", "Rh", "Rh", "Rh", "Rh", "Hf", "Hf", "Rh", "Rh", "Rh", "Rh", "Hf", "Hf", "Rh", "Rh", "Hf", "Hf", "Rh", "Rh", "Rh", "Rh", "Hf", "Hf", "Rh", "Rh", "Rh", "Rh", "Hf", "Hf", "Rh", "Rh", "Hf", "Hf", "Rh", "Rh"], "cartesian_positions_angstrom": [[0.002, 10.549, -17.573], [-0.017, 4.836, -17.574], [0.01, 2.128, -17.305], [-0.025, 7.841, -17.305], [-2.009, 6.313, -16.179], [1.994, 3.536, -16.01], [1.994, 6.285, -16.006], [-2.008, 3.478, -15.979], [0.003, 10.584, -14.71], [-0.015, 4.872, -14.712], [0.15, 2.007, -14.682], [-0.164, 7.72, -14.683], [1.994, 7.705, -14.15], [-2.007, 6.609, -13.789], [-1.996, 8.504, -12.001], [0.068, 4.442, -12.045], [-0.057, 10.154, -12.043], [2.008, 8.699, -11.787], [-1.997, 6.968, -9.99], [2.006, 7.009, -9.95], [0.022, 5.699, -10.02], [-0.013, 11.412, -10.02], [-1.998, 8.552, -8.015], [2.004, 8.592, -7.977], [0.016, 4.409, -8.005], [-0.01, 10.122, -8.005], [4.002, 5.714, -6.003], [-2.001, 7.021, -6.003], [0.0, 5.714, -6.003], [2.001, 7.021, -6.003], [0.0, 10.119, -4.002], [2.001, 2.857, -4.002], [0.0, 4.406, -4.002], [-2.001, 2.857, -4.002], [4.002, 5.714, -2.001], [-2.001, 7.021, -2.001], [0.0, 5.714, -2.001], [2.001, 7.021, -2.001], [0.0, 10.119, 0.0], [2.001, 2.857, 0.0], [0.0, 4.406, 0.0], [-2.001, 2.857, 0.0], [4.002, 5.714, 2.001], [-2.001, 7.021, 2.001], [0.0, 5.714, 2.001], [2.001, 7.021, 2.001], [0.0, 10.119, 4.002], [2.001, 2.857, 4.002], [0.0, 4.406, 4.002], [-2.001, 2.857, 4.002], [4.002, 5.714, 6.003], [-2.001, 7.021, 6.003], [0.0, 5.714, 6.003], [2.001, 7.021, 6.003], [-0.003, 10.083, 7.928], [-0.003, 4.37, 7.928], [1.999, 8.537, 8.062], [-2.004, 8.537, 8.062], [-0.005, 11.472, 9.816], [-0.005, 5.759, 9.816], [-2.006, 7.008, 10.16], [1.996, 7.008, 10.161], [0.006, 9.847, 11.573], [0.006, 4.135, 11.573], [-1.995, 5.272, 12.337], [2.007, 5.272, 12.337], [-1.997, 8.189, 12.552], [2.005, 8.189, 12.552], [0.005, 9.682, 13.87], [0.005, 3.967, 13.87], [0.005, 6.794, 13.841], [0.005, 1.081, 13.841], [2.006, 5.358, 15.014], [-1.996, 5.358, 15.014], [2.006, 8.329, 15.348], [-1.997, 8.329, 15.348], [0.005, 1.548, 16.604], [0.005, 7.262, 16.602], [0.004, 10.115, 16.635], [0.004, 4.403, 16.634], [-1.995, 6.172, 17.854], [2.004, 6.172, 17.854], [2.005, 3.481, 18.232], [-1.997, 3.481, 18.232], [0.004, 2.039, 19.325], [0.004, 7.753, 19.327], [0.004, 10.606, 19.47], [0.004, 4.892, 19.469], [-1.997, 6.347, 20.573], [2.006, 6.347, 20.573], [2.005, 3.321, 20.957], [-1.996, 3.321, 20.957], [0.004, 10.142, 22.195], [0.004, 4.426, 22.194], [0.004, 1.568, 22.188], [0.004, 7.283, 22.184], [-1.995, 5.535, 23.429], [2.003, 5.535, 23.429], [-1.994, 8.221, 23.808], [2.002, 8.221, 23.808], [0.004, 3.957, 24.92], [0.004, 9.675, 24.913], [0.004, 1.103, 25.051], [0.004, 6.817, 25.058], [-1.997, 5.361, 26.155], [2.005, 5.361, 26.155], [-1.981, 8.394, 26.541], [1.989, 8.395, 26.54], [0.004, 1.557, 27.737], [0.004, 7.248, 27.797], [0.004, 10.143, 27.788], [0.004, 4.446, 27.758]]}}], "notes_on_the_results": {"notes": ["in cell 1 the two interfaces together are rich in the semiconductor's anions, as the search could choose among a face's endings and add atoms; a real contact with fewer to draw on could have another barrier", "the search could add or remove atoms at the chemical potentials given, as if from a reservoir, and the interface energy includes what that gained; had the two crystals been their only source, with pure elements left over or the alloy's proportions shifted, the same cells would give 0.74 J/m², or less if those elements reacted in turn"]}, "run_times": ["structure search with the learned potential PET-MAD, 2 runs (112 to 151 atoms): 466 to 627 s each on 16 vCPUs (Intel Xeon).", "r²SCAN relaxation in our DFT code (112 atoms): 147 s on 16 vCPUs (AMD EPYC).", "r²SCAN single point in our DFT code (112 atoms): 829 s on 16 vCPUs (AMD EPYC)."]}